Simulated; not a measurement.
{"formula": "CsNbB2O6", "space_group": "Pmn2_1", "property": "relaxed structure and ground state", "method": {"name": "r²SCAN", "program": "VASP 6.6.1", "in_general": "The crystal is relaxed with density functional theory in VASP, a plane-wave PAW code, using r²SCAN, a meta-GGA functional, with spin. DFT starts from a learned potential's guess (PET-MAD or PET-OMat) where that lies near the starting structure, and from the starting structure too where the guess goes far. A few collinear magnetic orders are tried wherever a moment survives, and the relaxation keeps the starting symmetry unless such an order lowers it. All this is at 0 K, for perfectly ordered crystals, without zero-point energy, spin–orbit coupling, a Hubbard U or long-range dispersion forces. VASP gives the energies, forces and stresses, and our own optimiser moves the atoms and the cell, with the stress corrected for the finite cutoff."}, "values": {"volume_Å3_per_atom": 14.79, "density_g_per_cm3": 3.86, "formation_energy_eV_per_atom": -2.717, "cohesive_energy_eV_per_atom": 6.34, "band_gap_eV": 3.8, "least_direct_gap_eV": 3.99, "magnetic_order": "none"}, "structure": {"cell": {"a": 7.577, "b": 3.998, "c": 9.762}, "sites": [["Cs", "2a", 0, 0.0313, 0], ["Nb", "2a", 0, 0.3853, 0.39], ["B", "4b", 0.1632, 0.511, 0.6782], ["O", "2a", 0, 0.5347, 0.7442], ["O", "2a", 0, 0.9366, 0.3891], ["O", "4b", 0.1765, 0.4401, 0.5433], ["O", "4b", 0.1911, 0.4342, 0.2553]], "relaxed_in": "r²SCAN", "starting_structure": "a measured one from the Crystallography Open Database", "before_relaxation": {"space_group": "Pmn2_1", "cell": {"a": 7.527, "b": 3.988, "c": 9.717}, "sites": [["Cs", "2a", 0, 0.073, 0], ["Nb", "2a", 0, 0.3852, 0.3913], ["B", "4b", 0.1633, 0.509, 0.6784], ["O", "2a", 0, 0.535, 0.7453], ["O", "2a", 0, 0.94, 0.3904], ["O", "4b", 0.1782, 0.446, 0.5432], ["O", "4b", 0.1902, 0.437, 0.2677]]}}, "measured": ["Measured at an unlisted temperature: a = 7.527 Å, b = 3.988 Å and c = 9.717 Å (Akella and Keszler, Journal of Solid State Chemistry, 1995; COD 1510644). The relaxed volume is 1.4% larger. In the measured cell, the relaxed fractional coordinates put every atom within 0.17 Å of its measured place."], "notes_on_the_results": {"notes": ["Relaxed CsNbB₂O₆: space group Pmn2_1, 20 atoms in the primitive cell, 14.79 Å³ per atom, 3.86 g/cm³", "Neighbours: Cs has 8 O at 3.12 to 3.30 Å [5 more O at 3.74 to 3.83 Å]. Nb has 6 O at 1.79 to 2.20 Å [NbO₆ octahedron, uneven bonds, angles 83 to 96°]. B has 3 O (2 at 1.35 and 1 at 1.40 Å). O1 has 2 B at 1.40 Å (125° apart) and 2 Cs at 3.19 and 3.21 Å. O2 has 2 Nb at 1.79 and 2.20 Å (179° apart). O3 has 1 B at 1.35 Å, 1 Nb at 2.02 Å (B–O–Nb 134°) and 2 Cs at 3.12 and 3.26 Å. O4 has 1 B at 1.35 Å, 1 Nb at 1.97 Å (B–O–Nb 171°) and 1 Cs at 3.30 Å. The shortest Cs–B distance is 3.59 Å, Cs–Cs 4.00 Å and Nb–Nb 4.00 Å.", "DFT ends in this structure both from the starting structure and from a learned potential's guess.", "Formation energy: −2.717 eV per atom, from bcc Cs (space group Im-3m), bcc Nb (space group Im-3m), α-rhombohedral B (space group R-3m) and O₂ molecules.", "Magnetism: no moments survive from a start with parallel spins.", "Band gap (r²SCAN): 3.80 eV, indirect, from the zone-boundary point k = (0, 0.5, 0) to Γ. The least direct gap is 3.99 eV, at Γ. Here k is in the reciprocal axes of the conventional cell."]}, "run_times": {"this_calculation": ["VASP, r²SCAN single point, 3 runs (20 atoms): from 5.6 min to 16 min (both of those: 16 k-points, spin-polarised, light settings) on 4 vCPUs (AMD EPYC), summing to 30 min.", "The learned potential PET-OMat, finite-difference Hessian to precondition DFT's relaxation, 2 runs (20 atoms): 9 to 10 s each on 4 vCPUs (AMD EPYC).", "VASP, r²SCAN relaxation, 2 runs (20 atoms, 5 steps): 13 min (12 k-points) and 18 min (16 k-points) on 4 vCPUs (AMD EPYC).", "VASP, r²SCAN single point with band energies (20 atoms, 36 k-points, bands at 103 k-points): 6.7 min on 16 vCPUs (AMD EPYC).", "Together these used 5.8 vCPU-hours."]}}